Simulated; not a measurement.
{"series": "Permittivity and gap: perovskite BaTiO₃ with n times 1 Sn for Ti, with its cations in a quasi-random order, stress-free", "what_changes": "the share", "about": "These values are gathered from the members' own records, and the series may have further members that aren't given here. A pair of members is compared in the methods that have both. The methods disagree on it if two put it in opposite orders, each by more than any stated margin, and it's otherwise too close to tell if one is within that margin. Signs are counted likewise. A percentage is null where the mean size is within the margin. Agreement between methods doesn't show that they're right.", "quantities": [{"quantity": "1000 over the mean static permittivity", "methods_and_checks": [{"for": ["n = 0"], "about": "DFT in VASP at 0 K, in small ordered cells, from structures that the learned potential PET-MAD proposed. Each functional has its own relaxations. A ferroelectric cell's permittivity is that of one frozen domain. So a dopant or strain that makes it more polar can lower it here, and yet raise it at room temperature, by bringing the Curie point nearer. No such permittivity has a check against measurements. Of the checks against measurements that bear on such cells, r²SCAN+rVV10 passed 2 and missed 2, as the members' records say."}, {"for": ["n = 1 in 8 formula units, Ba₈Ti₇SnO₂₄", "n = 2 in 8 formula units, Ba₈Ti₆Sn₂O₂₄", "n = 3 in 8 formula units, Ba₈Ti₅Sn₃O₂₄", "n = 4 in 8 formula units, Ba₈Ti₄Sn₄O₂₄"], "about": "DFT in VASP at 0 K, in small ordered cells, from structures that the learned potential PET-MAD proposed. Each functional has its own relaxations. A ferroelectric cell's permittivity is that of one frozen domain. So a dopant or strain that makes it more polar can lower it here, and yet raise it at room temperature, by bringing the Curie point nearer. No such permittivity has a check against measurements. Of the checks against measurements that bear on such cells, r²SCAN+rVV10 passed 2 and missed 3, as the members' records say. It missed the check of changes with doping and alloying. A doped cell is one arrangement in one shape of cell, either of which can decide the sign of a change."}, {"for": ["n = 5 in 8 formula units, Ba₈Ti₃Sn₅O₂₄", "n = 6 in 8 formula units, Ba₈Ti₂Sn₆O₂₄", "n = 7 in 8 formula units, Ba₈TiSn₇O₂₄"], "about": "DFT in VASP at 0 K, in small ordered cells, from structures that the learned potential PET-MAD proposed. Each functional has its own relaxations. A ferroelectric cell's permittivity is that of one frozen domain. So a dopant or strain that makes it more polar can lower it here, and yet raise it at room temperature, by bringing the Curie point nearer. No such permittivity has a check against measurements. Of the checks against measurements that bear on such cells, r²SCAN+rVV10 passed 2 and missed 1, as the members' records say. It missed the check of changes with doping and alloying. A doped cell is one arrangement in one shape of cell, either of which can decide the sign of a change."}], "members": [{"member": "n = 0", "note": "By formal charges, its ions' shifts give a polarisation in µC/cm² of 23.4 in r²SCAN+rVV10, 22.7 in PBEsol and 17.7 in the LDA. Its own record lists a doubt.", "r²SCAN+rVV10": 20.5, "PBEsol": 17.9, "LDA": 11.2}, {"member": "n = 1 in 8 formula units, Ba₈Ti₇SnO₂₄", "note": "By formal charges, its ions' shifts give a polarisation in µC/cm² of 19.6 in r²SCAN+rVV10, 19.4 in PBEsol and 15.7 in the LDA. Its own record lists a doubt.", "r²SCAN+rVV10": 25.5, "PBEsol": 22.7, "LDA": 16.4}, {"member": "n = 2 in 8 formula units, Ba₈Ti₆Sn₂O₂₄", "note": "As the cell repeats, its added Sn atoms form endless rows of sites under 4 Å apart. By formal charges, its ions' shifts give a polarisation in µC/cm² of 18.1 in r²SCAN+rVV10, 18.4 in PBEsol and 15.3 in the LDA. Its own record lists a doubt.", "r²SCAN+rVV10": 29.2, "PBEsol": 26.1, "LDA": 19.9}, {"member": "n = 3 in 8 formula units, Ba₈Ti₅Sn₃O₂₄", "note": "As the cell repeats, its added Sn atoms form endless sheets of sites under 4 Å apart. By formal charges, its ions' shifts give a polarisation in µC/cm² of 13.6 in r²SCAN+rVV10, 14 in PBEsol and 11.8 in the LDA. Its own record lists a doubt.", "r²SCAN+rVV10": 34.3, "PBEsol": 30.8, "LDA": 27.7}, {"member": "n = 4 in 8 formula units, Ba₈Ti₄Sn₄O₂₄", "note": "As the cell repeats, its added Sn atoms form an endless network of sites under 4 Å apart. By formal charges, its ions' shifts give a polarisation in µC/cm² of 8.8 in r²SCAN+rVV10, 9.1 in PBEsol and 7.9 in the LDA. Its own record lists a doubt.", "r²SCAN+rVV10": 36.3, "PBEsol": 32.0, "LDA": 32.3}, {"member": "n = 5 in 8 formula units, Ba₈Ti₃Sn₅O₂₄", "note": "As the cell repeats, its remaining Ti atoms form endless sheets of sites under 4 Å apart. By formal charges, its ions' shifts give a polarisation in µC/cm² of 7.7 in r²SCAN+rVV10, 8.1 in PBEsol and 7.2 in the LDA.", "r²SCAN+rVV10": 40.8, "PBEsol": 35.6, "LDA": 37.3}, {"member": "n = 6 in 8 formula units, Ba₈Ti₂Sn₆O₂₄", "note": "As the cell repeats, its remaining Ti atoms form endless rows of sites under 4 Å apart. By formal charges, its ions' shifts give a polarisation in µC/cm² of 6.2 in r²SCAN+rVV10, 6.5 in PBEsol and 5.9 in the LDA.", "r²SCAN+rVV10": 43.2, "PBEsol": 36.9, "LDA": 39.9}, {"member": "n = 7 in 8 formula units, Ba₈TiSn₇O₂₄", "note": "Its own record lists a doubt.", "r²SCAN+rVV10": 42.4, "PBEsol": 35.4, "LDA": 39.9}], "agreement": {"margin": 0.5, "all methods": {"on_each_member's_sign": {"agree": 8, "disagree": 0}, "on_each_pair's_order": {"agree": 26, "disagree": 0, "too_close_to_tell": 2}}, "PBEsol against r²SCAN+rVV10": {"on_each_member's_sign": {"agree": 8, "disagree": 0}, "on_each_pair's_order": {"agree": 27, "disagree": 0, "too_close_to_tell": 1}, "mean_difference": -4.35, "mean_absolute_difference_as_percent_of_the_mean_size": 12.8, "mean_absolute_difference_in_changes_between_members_as_percent_of_their_mean_size": 19.8}, "LDA against r²SCAN+rVV10": {"on_each_member's_sign": {"agree": 8, "disagree": 0}, "on_each_pair's_order": {"agree": 27, "disagree": 0, "too_close_to_tell": 1}, "mean_difference": -5.95, "mean_absolute_difference_as_percent_of_the_mean_size": 17.5, "mean_absolute_difference_in_changes_between_members_as_percent_of_their_mean_size": 34.6}}}, {"quantity": "the permittivity between fields of ±1 MV/cm along the most polarisable axis", "methods_and_checks": [{"for": ["n = 0"], "about": "DFT in VASP at 0 K, in small ordered cells, from structures that the learned potential PET-MAD proposed. Each functional has its own relaxations. Of the checks against measurements that bear on such cells, r²SCAN+rVV10 passed none and missed 1, as the members' records say."}, {"for": ["n = 1 in 8 formula units, Ba₈Ti₇SnO₂₄", "n = 2 in 8 formula units, Ba₈Ti₆Sn₂O₂₄", "n = 3 in 8 formula units, Ba₈Ti₅Sn₃O₂₄", "n = 4 in 8 formula units, Ba₈Ti₄Sn₄O₂₄"], "about": "DFT in VASP at 0 K, in small ordered cells, from structures that the learned potential PET-MAD proposed. Each functional has its own relaxations. Of the checks against measurements that bear on such cells, r²SCAN+rVV10 passed none and missed 1, as the members' records say. A doped cell is one arrangement in one shape of cell, either of which can decide the sign of a change."}, {"for": ["n = 5 in 8 formula units, Ba₈Ti₃Sn₅O₂₄", "n = 6 in 8 formula units, Ba₈Ti₂Sn₆O₂₄", "n = 7 in 8 formula units, Ba₈TiSn₇O₂₄"], "about": "DFT in VASP at 0 K, in small ordered cells, from structures that the learned potential PET-MAD proposed. Each functional has its own relaxations. For such cells it has no check against measurements. A doped cell is one arrangement in one shape of cell, either of which can decide the sign of a change."}], "members": [{"member": "n = 0", "note": "The field switches it in the LDA. Its own record lists a doubt.", "r²SCAN+rVV10": 53.4, "PBEsol": 66.4, "LDA": 259.0}, {"member": "n = 1 in 8 formula units, Ba₈Ti₇SnO₂₄", "note": "The field switches it in the LDA. Its own record lists a doubt.", "r²SCAN+rVV10": 40.9, "PBEsol": 46.9, "LDA": 218.0}, {"member": "n = 2 in 8 formula units, Ba₈Ti₆Sn₂O₂₄", "note": "As the cell repeats, its added Sn atoms form endless rows of sites under 4 Å apart. The field switches it in the LDA. Its own record lists a doubt.", "r²SCAN+rVV10": 41.3, "PBEsol": 49.7, "LDA": 148.0}, {"member": "n = 3 in 8 formula units, Ba₈Ti₅Sn₃O₂₄", "note": "As the cell repeats, its added Sn atoms form endless sheets of sites under 4 Å apart. Its own record lists a doubt.", "r²SCAN+rVV10": 29.7, "PBEsol": 33.5, "LDA": 38.5}, {"member": "n = 4 in 8 formula units, Ba₈Ti₄Sn₄O₂₄", "note": "As the cell repeats, its added Sn atoms form an endless network of sites under 4 Å apart. Its own record lists a doubt.", "r²SCAN+rVV10": 29.1, "PBEsol": 32.8, "LDA": 34.4}, {"member": "n = 5 in 8 formula units, Ba₈Ti₃Sn₅O₂₄", "note": "As the cell repeats, its remaining Ti atoms form endless sheets of sites under 4 Å apart.", "r²SCAN+rVV10": 26.3, "PBEsol": 30.2, "LDA": 27.9}, {"member": "n = 6 in 8 formula units, Ba₈Ti₂Sn₆O₂₄", "note": "As the cell repeats, its remaining Ti atoms form endless rows of sites under 4 Å apart.", "r²SCAN+rVV10": 25.1, "PBEsol": 29.4, "LDA": 26.6}, {"member": "n = 7 in 8 formula units, Ba₈TiSn₇O₂₄", "note": "Its own record lists a doubt.", "r²SCAN+rVV10": 23.6, "PBEsol": 28.3, "LDA": 25.0}], "agreement": {"margin": 1.6, "all methods": {"on_each_member's_sign": {"agree": 8, "disagree": 0}, "on_each_pair's_order": {"agree": 24, "disagree": 1, "too_close_to_tell": 3}}, "PBEsol against r²SCAN+rVV10": {"on_each_member's_sign": {"agree": 8, "disagree": 0}, "on_each_pair's_order": {"agree": 24, "disagree": 0, "too_close_to_tell": 4}, "mean_difference": 5.98, "mean_absolute_difference_as_percent_of_the_mean_size": 17.7, "mean_absolute_difference_in_changes_between_members_as_percent_of_their_mean_size": 28.4}, "LDA against r²SCAN+rVV10": {"on_each_member's_sign": {"agree": 8, "disagree": 0}, "on_each_pair's_order": {"agree": 24, "disagree": 0, "too_close_to_tell": 4}, "mean_difference": 63.5, "mean_absolute_difference_as_percent_of_the_mean_size": 188.6, "mean_absolute_difference_in_changes_between_members_as_percent_of_their_mean_size": 786.3}}}, {"quantity": "the gap, in eV", "methods_and_checks": [{"for": ["n = 0"], "about": "DFT in VASP at 0 K, in small ordered cells, from structures that the learned potential PET-MAD proposed. Each functional has its own relaxations, but for the hybrids and any G₀W₀, which are on the r²SCAN+rVV10 structures. Of the checks against measurements that bear on such cells, HSE06 passed 1 and missed none, as the members' records say."}, {"for": ["n = 1 in 8 formula units, Ba₈Ti₇SnO₂₄", "n = 2 in 8 formula units, Ba₈Ti₆Sn₂O₂₄", "n = 3 in 8 formula units, Ba₈Ti₅Sn₃O₂₄", "n = 4 in 8 formula units, Ba₈Ti₄Sn₄O₂₄", "n = 5 in 8 formula units, Ba₈Ti₃Sn₅O₂₄", "n = 6 in 8 formula units, Ba₈Ti₂Sn₆O₂₄", "n = 7 in 8 formula units, Ba₈TiSn₇O₂₄"], "about": "DFT in VASP at 0 K, in small ordered cells, from structures that the learned potential PET-MAD proposed. Each functional has its own relaxations, but for the hybrids and any G₀W₀, which are on the r²SCAN+rVV10 structures. Of the checks against measurements that bear on such cells, HSE06 passed 1 and missed none, as the members' records say. A doped cell is one arrangement in one shape of cell, either of which can decide the sign of a change."}], "members": [{"member": "n = 0", "note": "Its own record lists a doubt.", "r²SCAN+rVV10": 2.75, "PBEsol": 2.32, "LDA": 2.13, "HSE06": 3.87, "dielectric-dependent hybrid": 3.88, "G₀W₀": 4.3}, {"member": "n = 1 in 8 formula units, Ba₈Ti₇SnO₂₄", "note": "Its own record lists a doubt.", "r²SCAN+rVV10": 2.87, "PBEsol": 2.46, "LDA": 2.27, "HSE06": 4.01, "dielectric-dependent hybrid": 4.08}, {"member": "n = 2 in 8 formula units, Ba₈Ti₆Sn₂O₂₄", "note": "As the cell repeats, its added Sn atoms form endless rows of sites under 4 Å apart. Its own record lists a doubt.", "r²SCAN+rVV10": 2.93, "PBEsol": 2.54, "LDA": 2.36, "HSE06": 4.09, "dielectric-dependent hybrid": 4.22}, {"member": "n = 3 in 8 formula units, Ba₈Ti₅Sn₃O₂₄", "note": "As the cell repeats, its added Sn atoms form endless sheets of sites under 4 Å apart. Its own record lists a doubt.", "r²SCAN+rVV10": 3.04, "PBEsol": 2.65, "LDA": 2.48, "HSE06": 4.21, "dielectric-dependent hybrid": 4.38}, {"member": "n = 4 in 8 formula units, Ba₈Ti₄Sn₄O₂₄", "note": "As the cell repeats, its added Sn atoms form an endless network of sites under 4 Å apart. Its own record lists a doubt.", "r²SCAN+rVV10": 3.25, "PBEsol": 2.69, "LDA": 2.82, "HSE06": 4.34, "dielectric-dependent hybrid": 4.53}, {"member": "n = 5 in 8 formula units, Ba₈Ti₃Sn₅O₂₄", "note": "As the cell repeats, its remaining Ti atoms form endless sheets of sites under 4 Å apart.", "r²SCAN+rVV10": 2.9, "PBEsol": 2.24, "LDA": 2.51, "HSE06": 3.91, "dielectric-dependent hybrid": 4.15}, {"member": "n = 6 in 8 formula units, Ba₈Ti₂Sn₆O₂₄", "note": "As the cell repeats, its remaining Ti atoms form endless rows of sites under 4 Å apart.", "r²SCAN+rVV10": 2.58, "PBEsol": 1.89, "LDA": 2.17, "HSE06": 3.57, "dielectric-dependent hybrid": 3.84}, {"member": "n = 7 in 8 formula units, Ba₈TiSn₇O₂₄", "note": "Its own record lists a doubt.", "r²SCAN+rVV10": 2.33, "PBEsol": 1.6, "LDA": 1.91, "HSE06": 3.32, "dielectric-dependent hybrid": 3.59}], "agreement": {"margin": 0.02, "all methods": {"on_each_member's_sign": {"agree": 8, "disagree": 0}, "on_each_pair's_order": {"agree": 23, "disagree": 5}}, "PBEsol against r²SCAN+rVV10": {"on_each_member's_sign": {"agree": 8, "disagree": 0}, "on_each_pair's_order": {"agree": 26, "disagree": 2}, "mean_difference": -0.533, "mean_absolute_difference_as_percent_of_the_mean_size": 18.8, "mean_absolute_difference_in_changes_between_members_as_percent_of_their_mean_size": 51.1}, "LDA against r²SCAN+rVV10": {"on_each_member's_sign": {"agree": 8, "disagree": 0}, "on_each_pair's_order": {"agree": 25, "disagree": 3}, "mean_difference": -0.5, "mean_absolute_difference_as_percent_of_the_mean_size": 17.7, "mean_absolute_difference_in_changes_between_members_as_percent_of_their_mean_size": 33.7}, "HSE06 against r²SCAN+rVV10": {"on_each_member's_sign": {"agree": 8, "disagree": 0}, "on_each_pair's_order": {"agree": 27, "disagree": 1}, "mean_difference": 1.08, "mean_absolute_difference_as_percent_of_the_mean_size": 38.3, "mean_absolute_difference_in_changes_between_members_as_percent_of_their_mean_size": 27.2}, "dielectric-dependent hybrid against r²SCAN+rVV10": {"on_each_member's_sign": {"agree": 8, "disagree": 0}, "on_each_pair's_order": {"agree": 28, "disagree": 0}, "mean_difference": 1.25, "mean_absolute_difference_as_percent_of_the_mean_size": 44.2, "mean_absolute_difference_in_changes_between_members_as_percent_of_their_mean_size": 21.1}}}]}